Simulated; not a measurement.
{"formula": "Ca3Mg2In", "space_group": "P4/mmm", "property": "relaxed structure and formation energy", "method": {"name": "r²SCAN", "program": "dft", "known_error": "On alloys and other crystals with few anions or none in our tests, it missed measured formation enthalpies by 0.05 eV per atom and volumes by 1.5% on average. Its competing phases and elements may have used any of our builds. Put on one zero, their energies agreed within 0.13 meV per atom in nine of ten, but about one magnetic run in fifty ended in another state."}, "notes": ["A learned potential took the relaxation's first steps, and DFT finished it. No distortion of lower symmetry was looked for, except any that an order of spins or orbitals brings, so the crystal may be unstable against one.", "The hull is built from a list of measured and predicted phases of these elements, in the same method. Most of those were relaxed by a learned potential and then loosely by DFT, which in a few left the potential's cell as it was.", "The states at the Fermi level are averaged over about 0.1 eV.", "A label such as Ca1 counts that element's sites, in the structure's order.", "The formation energy is relative to fcc Ca, hcp Mg and tetragonal In."], "structure": {"cell": {"a": 3.903, "c": 11.87}, "sites": [["Ca", "1a", 0, 0, 0], ["Ca", "2g", 0, 0, 0.3427], ["Mg", "2h", 0.5, 0.5, 0.1706], ["In", "1d", 0.5, 0.5, 0.5]], "relaxed_in": "r²SCAN", "before_relaxation": {"source": "a calculated one from the Alexandria database", "space_group": "P4/mmm", "cell": {"a": 3.94, "c": 11.654}, "sites": [["Ca", "1a", 0, 0, 0], ["Ca", "2g", 0, 0, 0.3408], ["Mg", "2h", 0.5, 0.5, 0.1717], ["In", "1d", 0.5, 0.5, 0.5]]}}, "values": {"formation_energy_eV_per_atom": -0.257, "energy_above_hull_meV_per_atom": 45, "cohesive_energy_eV_per_atom": 2.27, "band_gap_eV": 0.0, "states_at_fermi_level_per_eV_per_atom": 0.59, "unenhanced_sommerfeld_coefficient_mJ_per_K2_per_mol_of_atoms": 1.39, "density_g_per_cm3": 2.6, "volume_Å3_per_atom": 30.14, "magnetic_order": "none", "dimensions_of_bonding": 3, "is_polar": false, "nearest_neighbours_Å": {"Ca–In": 3.33, "Ca–Mg": 3.42}, "neighbours": {"Ca1": "8 Mg at 3.42 Å and 4 Ca at 3.90 Å", "Ca2": "4 In at 3.33 Å, 4 Mg at 3.43 Å and 5 Ca (1 at 3.73 and 4 at 3.90 Å)", "Mg": "8 Ca (4 at 3.42 and 4 at 3.43 Å)", "In": "8 Ca at 3.33 Å [cube]"}, "shortest_distances_of_other_pairs_Å": {"Mg–Mg": 3.9, "In–In": 3.9, "Mg–In": 3.91}, "lowest_mixture_of_other_formulas": [{"formula": "Ca8In3", "space_group": "P-1", "share_of_atoms": 0.423, "formation_energy_eV_per_atom": -0.423, "structure_is_from": "the Materials Project"}, {"formula": "Ca2Mg3In", "space_group": "P6_3/mmc", "share_of_atoms": 0.308, "formation_energy_eV_per_atom": -0.287, "structure_is_from": "our own calculations"}, {"formula": "CaMg2", "space_group": "P6_3/mmc", "share_of_atoms": 0.269, "formation_energy_eV_per_atom": -0.131, "structure_is_from": "the Materials Project"}], "energy_above_that_mixture_meV_per_atom": 45}, "notes_on_the_results": {"notes": ["Another structure of this formula, one from Alexandria in space group Cmmm, lies 8 meV per atom below the crystal. That structure has a formation energy of −0.265 eV per atom and 30.1 Å³ per atom, and is listed with 6 atoms in its primitive cell. On its own mesh of k-points, that structure's gap is zero in r²SCAN.", "No lower state came from starting with parallel or opposed spins."]}, "run_times": {"relaxation_and_ground_state": ["The learned potential PET-MAD, first guess at the structure, which DFT may not use (6 atoms): 12 s on 4 vCPUs (AMD EPYC).", "r²SCAN single point, 12 runs: from 6 s (6 atoms, 243 k-points, light settings) to 16 s (12 atoms, 100 k-points, spin-polarised, light settings) on 4 vCPUs (AMD EPYC), summing to 2.2 min.", "r²SCAN single point (12 atoms, 128 k-points, spin-polarised, light settings): 9 s on 16 vCPUs (AMD EPYC).", "r²SCAN relaxation (6 atoms, 196 k-points, 6 steps): 15 s on 4 vCPUs (AMD EPYC).", "r²SCAN relaxation (6 atoms, 486 k-points, 5 steps): 14 s on 16 vCPUs (AMD EPYC).", "r²SCAN single point with band energies (6 atoms, 256 k-points, bands at 126 k-points): 13 s on 4 vCPUs (AMD EPYC).", "Together these used 18 vCPU-minutes."]}}